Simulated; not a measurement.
{"formula": "BaAuF4", "space_group": "I4/mcm", "property": "relaxed structure and formation energy", "method": {"name": "r²SCAN", "program": "dft", "known_error": "On oxides and halides in our tests, it missed measured formation enthalpies by 0.07 eV per atom and volumes by 1% on average. Its competing phases and elements may have used any of our builds. Put on one zero, their energies agreed within 0.13 meV per atom in nine of ten, but about one magnetic run in fifty ended in another state."}, "notes": ["A learned potential took the relaxation's first steps, and DFT finished it. No distortion of lower symmetry was looked for, except any that an order of spins or orbitals brings, so the crystal may be unstable against one.", "The values with spin–orbit coupling rest on a further run, with no atom moved and the spins started along c. All the others leave it out.", "The hull is built from a list of measured and predicted phases of these elements, in the same method. Most of those were relaxed by a learned potential and then loosely by DFT, which in a few left the potential's cell as it was.", "In our tests the cohesive energies of 22 transition metals missed by 0.4 eV per atom on average, and a compound carries its elements' errors in proportion.", "The formation energy is relative to bcc Ba, fcc Au and F₂ molecules.", "Its gap is called direct or indirect in the zone of the magnetic cell, which is twice as large as the crystal's primitive cell and folds its bands.", "With spin–orbit coupling a gap in r²SCAN is usually too narrow, so it needn't be nearer the real one than the gap without.", "r²SCAN can choose the wrong magnetic order, or give one to a crystal that really has none."], "caution": "Some of these results are doubtful; see the notes after them.", "values": {"formation_energy_eV_per_atom": -2.609, "energy_above_hull_meV_per_atom": 71, "cohesive_energy_eV_per_atom": 4.11, "band_gap_eV": 1.44, "gap_is_direct": false, "least_direct_gap_eV": 1.52, "density_g_per_cm3": 6.27, "volume_Å3_per_atom": 18.12, "magnetic_order": "antiferromagnetic", "kind_of_order_is_decided_in_this_method": true, "net_moment_μB_per_formula_unit": 0.0, "formation_energy_with_spin_orbit_eV_per_atom": -2.611, "band_gap_with_spin_orbit_eV": 1.32, "dimensions_of_bonding": 3, "is_polar": false, "nearest_neighbours_Å": {"Au–F": 2.11, "Ba–F": 2.67}, "neighbours": {"Ba": "8 F at 2.67 Å [BaF₈ square antiprism]", "Au": "4 F at 2.11 Å [AuF₄ square]", "F": "1 Au at 2.11 Å and 2 Ba at 2.67 Å"}, "lowest_mixture_of_other_formulas": [{"formula": "BaAu2F8", "space_group": "I-4", "share_of_atoms": 0.611, "formation_energy_eV_per_atom": -2.105, "structure_is_from": "the Materials Project"}, {"formula": "BaF2", "space_group": "Fm-3m", "share_of_atoms": 0.333, "formation_energy_eV_per_atom": -4.183, "structure_is_from": "the Materials Project"}, {"formula": "Au", "share_of_atoms": 0.056}], "energy_above_that_mixture_meV_per_atom": 71}, "structure": {"cell": {"a": 6.178, "c": 11.395}, "sites": [["Ba", "4a", 0, 0, 0.25], ["Au", "4d", 0, 0.5, 0], ["F", "16l", 0.1732, 0.6732, 0.1288]], "relaxed_in": "r²SCAN", "before_relaxation": {"source": "a calculated one from the Alexandria database", "space_group": "I4/mcm", "cell": {"a": 6.283, "c": 11.558}, "sites": [["Ba", "4a", 0, 0, 0.25], ["Au", "4d", 0, 0.5, 0], ["F", "16l", 0.172, 0.672, 0.1297]]}}, "notes_on_the_results": {"notes": ["Through its 8 F, Ba shares edges with 4 Ba, and corners with 8 Au. Through its 4 F, Au shares corners with 8 Ba.", "Another structure of this formula, one built by analogy in space group Cmc2_1, lies 38 meV per atom above the crystal.", "Without a U, the gap in r²SCAN of a compound with moments on an open d shell can be several times too narrow."]}, "run_times": {"relaxation_and_ground_state": ["The learned potential PET-MAD, first guess at the structure, which DFT may not use (12 atoms): 9 s on 4 vCPUs (AMD EPYC).", "r²SCAN single point, 11 runs: from 7 s (12 atoms, 75 k-points, light settings) to 23 s (24 atoms, 32 k-points, spin-polarised, light settings) on 4 vCPUs (AMD EPYC), summing to 2.7 min.", "r²SCAN single point, 2 runs (24 atoms, spin-polarised): 12 s (100 k-points) and 13 s (32 k-points, light settings) on 16 vCPUs (AMD EPYC).", "r²SCAN relaxation (12 atoms, 75 k-points, spin-polarised, 5 steps): 8 s on 16 vCPUs (AMD EPYC).", "r²SCAN single point with band energies, 3 runs (24 atoms, spin-polarised): from 10 s (16 k-points, bands at 11 k-points) to 20 s (100 k-points, bands at 17 k-points) on 16 vCPUs (AMD EPYC), summing to 49 s.", "r²SCAN+SOC single point with band energies, 2 runs (24 atoms, 16 k-points): 1.8 min (bands at 11 k-points) and 7.9 min (with a search for the band edges over many further k-points) on 16 vCPUs (AMD EPYC).", "Together these used 3.1 vCPU-hours."]}}